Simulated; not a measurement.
{"formula": "Zr6FeIn2", "space_group": "P-62m", "property": "electric field gradients and quadrupole couplings", "method": {"name": "r²SCAN", "program": "dft", "known_error": "In our tests on 74 crystals, none a known magnet or with a U, 83 quadrupole couplings lay typically 10% from the measured ones, but small ones can be far off, and in four salts with nearly degenerate d orbitals Fe's Mössbauer splittings were mostly 1.6 to 3 times too large."}, "notes": ["The gradients are for atoms at rest. Vzz is the tensor's principal value of largest size. A coupling is the size of eQVzz/h, for the isotope's tabulated quadrupole moment Q (Stone, IAEA, INDC(NDS)-0833, 2021). A site's number counts its element's sites in the structure's order.", "Spin–orbit coupling is left out, which can move the gradients at and beside In. In our tests it moved some heavy elements' by next to nothing, and Bi's in Bi₂Se₃ by over half.", "The remaining notes are on the crystal's structure and ground state.", "r²SCAN puts the magnetic metals Cr, Fe and Co too low in energy beside many of their compounds, so one that has been made can seem unstable, most of all where that element is among its competing phases.", "r²SCAN can give a metal moments that are too large, or that the real one lacks, and can choose the wrong order."], "caution": "Some of these results are doubtful; see the notes after them.", "values": {"sites": {"Zr1": {"Vzz_1e21_V_per_m2": -9.21, "asymmetry": 0.53, "isotope": "91Zr", "quadrupole_coupling_size_MHz": 39.2, "highest_NQR_line_MHz": 11.2}, "Zr2": {"Vzz_1e21_V_per_m2": -1.08, "asymmetry": 0.04, "isotope": "91Zr", "quadrupole_coupling_size_MHz": 4.58, "highest_NQR_line_MHz": 1.37}, "Fe": {"Vzz_1e21_V_per_m2": 7.47, "asymmetry": 0.03}, "In": {"Vzz_1e21_V_per_m2": 16.1, "asymmetry": 0.0, "Vzz_axis": "along c (towards a neighbouring In)", "isotope": "115In", "quadrupole_coupling_size_MHz": 301, "highest_NQR_line_MHz": 50.2}}}, "structure": {"cell": {"a": 8.15, "c": 3.396}, "sites": [["Zr", "3f", 0.3847, 0, 0], ["Zr", "3g", 0.7573, 0, 0.5], ["Fe", "1a", 0, 0, 0], ["In", "2d", "1/3", "2/3", 0.5]], "relaxed_in": "r²SCAN", "starting_structure": "a calculated one from the Alexandria database"}, "ground_state": {"method": "r²SCAN", "program": "dft", "energy_above_hull_meV_per_atom": 53, "magnetic_order": "antiferromagnetic"}, "notes_on_the_results": {"notes": ["By Löwdin's projections, In's p orbital along the axis of Vzz holds 0.73 electrons, and the two across it 0.98 each on average. These counts move charge from anions to cations, so they compare only between sites with like neighbours, and to about 0.03 electron. In our tests such counts followed large changes of a gradient, but not always those of about 10%.", "At Zr1, Zr2 and Fe, a coarser mesh of k-points may change the gradient by up to a quarter, or by 0.04 × 10²¹ V/m² where it is small.", "The gradients are those of the magnetic state, whose order, uneven filling of the orbitals or slight distortion can give a site a gradient or an asymmetry that the structure's symmetry forbids. Where it makes a site's atoms differ, the largest is given. Vzz runs from −1.08 to −0.94 at Zr2. An NQR line leaves out the hyperfine field of that order, which would split it."]}, "run_times": {"this_property": ["r²SCAN single point with electric field gradients, 2 runs (18 atoms, spin-polarised): 2.5 min (240 k-points) and 3.2 min (504 k-points) on 16 vCPUs (AMD EPYC).", "r²SCAN single point (18 atoms, 240 k-points, spin-polarised): 2.8 min on 16 vCPUs (AMD EPYC).", "Together these used 2.2 vCPU-hours."]}}